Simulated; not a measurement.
{"formula": "La2Au3Zn4Ge", "space_group": "P-4m2", "property": "Mössbauer parameters", "of": {"nucleus": "197Au"}, "method": {"name": "r²SCAN", "program": "dft", "known_error": "Those of linear gold(I) were 11 to 38% too small, and those of square-planar gold(III) up to 1.9 mm/s off, most of all where the measured one is near zero."}, "notes": ["Spin–orbit coupling is left out, which can move the gradients at and beside Au. In our tests it moved some heavy elements' by next to nothing, and Bi's in Bi₂Se₃ by over half.", "The line was fitted to shifts from −1.47 to +2.45 mm/s, so one outside that range may be further off."], "caution": "Some of these results are doubtful; see the notes after them.", "values": {"sites": {"Au1": {"isomer_shift_mm_per_s": null, "quadrupole_splitting_mm_per_s": -1.09, "Vzz_1e21_V_per_m2": -10.2, "asymmetry": 0, "Vzz_axis": "along c"}, "Au2": {"isomer_shift_mm_per_s": null, "quadrupole_splitting_mm_per_s": -0.78, "Vzz_1e21_V_per_m2": -7.05, "asymmetry": 0.5, "Vzz_axis": "along c (towards a neighbouring Zn)"}}}, "structure": {"cell": {"a": 4.399, "c": 10.577}, "sites": [["La", "2g", 0, 0.5, 0.2463], ["Au", "1a", 0, 0, 0], ["Au", "2g", 0, 0.5, 0.6318], ["Zn", "1c", 0.5, 0.5, 0.5], ["Zn", "1d", 0, 0, 0.5], ["Zn", "2g", 0, 0.5, 0.8706], ["Ge", "1b", 0.5, 0.5, 0]], "relaxed_in": "r²SCAN", "starting_structure": "a calculated one from the Alexandria database"}, "ground_state": {"method": "r²SCAN", "program": "dft", "energy_above_hull_meV_per_atom": 50, "magnetic_order": "none"}, "notes_on_the_results": {"notes": ["The parameters are for atoms at rest. Velocities are for the γ ray of 77.3 keV. The splitting has the sign of eQVzz, for the ground level's tabulated quadrupole moment Q of +547 mb (Stone, IAEA, INDC(NDS)-0833, 2021). A site's number counts its element's sites in the structure's order.", "At Au1 the isomer shift comes out as +3.95 mm/s.", "At Au1, a coarser mesh of k-points changes the quadrupole splitting by 0.07 mm/s.", "At Au2 the isomer shift comes out as +5.04 mm/s.", "By Löwdin's projections in the DFT code, Au1's d orbitals hold 9.69 electrons, and dxy + dx²−y² − (dxz + dyz)/2 − dz² is +0.02, with z along the axis of Vzz; Au2's d orbitals hold 9.70 electrons, and dxy + dx²−y² − (dxz + dyz)/2 − dz² is −0.01, with z along the axis of Vzz. These counts move charge from anions to cations, so they compare only between sites with like neighbours, and to about 0.03 electron. A positive imbalance makes Vzz more positive, but uneven p orbitals, which aren't counted, often outweigh it.", "The isomer shift is against a source in Pt, from the density at the nucleus by a straight line that is fitted to the measured shifts of 12 sites. It misses those by nearly a fifth of their range, so the shift isn't given as a value."]}, "run_times": {"this_property": ["r²SCAN single point with electric field gradients (10 atoms, 1,960 k-points): 2.7 min on 4 vCPUs (Intel Xeon).", "r²SCAN single point with electric field gradients on a coarser k-mesh as a check (10 atoms, 968 k-points): 46 s on 4 vCPUs (Intel Xeon).", "r²SCAN single point (10 atoms, 432 k-points): 47 s on 4 vCPUs (AMD EPYC).", "Together these used 17 vCPU-minutes."]}}